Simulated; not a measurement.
{"formula": "Tl3TaS4", "space_group": "I-43m", "property": "electric field gradients and quadrupole couplings", "method": {"name": "r²SCAN+rVV10", "program": "dft", "known_error": "In our tests on 74 crystals, 83 quadrupole couplings of various elements lay typically 10% from the measured ones, and within 25% four times in five, though small ones can be far off."}, "notes": ["The gradients are for atoms at rest. Vzz is the tensor's principal value of largest size. A coupling is the size of eQVzz/h, for the isotope's tabulated quadrupole moment Q (Stone, IAEA, INDC(NDS)-0833, 2021).", "Spin–orbit coupling is left out, which can move the gradients at and beside Tl and Ta. In our tests it moved some heavy elements' by next to nothing, and Bi's in Bi₂Se₃ by over half.", "We haven't compared a gradient at Tl with measurement, so the known error doesn't cover it.", "The remaining notes are on the crystal's structure and ground state.", "The gap in r²SCAN+rVV10 is typically 20 to 30% too narrow, by our tests.", "With spin–orbit coupling a gap in r²SCAN+rVV10 is usually too narrow, so it needn't be nearer the real one than the gap without."], "structure": {"cell": {"a": 7.652}, "sites": [["Tl", "6b", 0, 0.5, 0.5], ["Ta", "2a", 0, 0, 0], ["S", "8c", 0.1718, 0.1718, 0.1718]], "relaxed_in": "r²SCAN+rVV10", "starting_structure": "a measured one from the Crystallography Open Database"}, "values": {"sites": {"Tl": {"Vzz_1e21_V_per_m2": -13.9, "asymmetry": 0.0}, "Ta": {"Vzz_1e21_V_per_m2": 0.0}, "S": {"Vzz_1e21_V_per_m2": -2.38, "asymmetry": 0.0, "Vzz_axis": "along ⟨111⟩ (towards a neighbouring Ta)", "isotope": "33S", "quadrupole_coupling_size_MHz": 4.0, "highest_NQR_line_MHz": 2.0}}}, "ground_state": {"method": "r²SCAN+rVV10", "program": "dft", "energy_above_hull_meV_per_atom": 0, "magnetic_order": "none"}, "notes_on_the_results": {"notes": ["Among the atoms of S, Vzz lies along 4 different directions.", "By Löwdin's projections, S's p orbital along the axis of Vzz holds 1.51 electrons, and the two across it 1.52 each on average. These counts move charge from anions to cations, so they compare only between sites with like neighbours, and to about 0.03 electron. In our tests an imbalance of under 0.2 electron followed the gradient poorly."]}, "run_times": {"this_property": ["r²SCAN+rVV10 single point with electric field gradients (8 atoms, 6×6×6 k-mesh): 10 s on 4 vCPUs (AMD EPYC).", "r²SCAN+rVV10 single point (8 atoms, 6×6×6 k-mesh): 11 s on 4 vCPUs (AMD EPYC).", "Together these used 84 vCPU-seconds."]}}